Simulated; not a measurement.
{"formula": "Cs2W3O9(TeO3)", "space_group": "P6_3", "property": "relaxed structure and ground state", "method": {"name": "RPBE", "program": "dft", "in_general": "The crystal is relaxed with density functional theory in a plane-wave PAW code, using RPBE, a GGA functional, with spin. DFT starts from a learned potential's guess (PET-MAD or PET-OMat) where that lies near the starting structure, and from the starting structure too where the guess goes far. A few collinear magnetic orders are tried wherever a moment survives, and the relaxation keeps the starting symmetry unless such an order lowers it. All this is at 0 K, for perfectly ordered crystals, without zero-point energy, spin–orbit coupling, a Hubbard U or long-range dispersion forces."}, "values": {"volume_Å3_per_atom": 18.35, "density_g_per_cm3": 5.72, "formation_energy_eV_per_atom": -1.896, "band_gap_eV": 2.97, "least_direct_gap_eV": 2.98, "magnetic_order": "none"}, "structure": {"cell": {"a": 7.467, "c": 13.681}, "sites": [["Cs", "2b", "1/3", "2/3", 0], ["Cs", "2b", "1/3", "2/3", 0.372], ["W", "6c", 0.1452, 0.3375, 0.6763], ["Te", "2a", 0, 0, 0.457], ["O", "6c", 0.0904, 0.5473, 0.6439], ["O", "6c", 0.1214, 0.2459, 0.1802], ["O", "6c", 0.1299, 0.8644, 0.5189], ["O", "6c", 0.188, 0.3803, 0.8024]], "relaxed_in": "RPBE", "starting_structure": "a measured one from the Crystallography Open Database", "before_relaxation": {"space_group": "P6_3", "cell": {"a": 7.328, "c": 12.408}, "sites": [["Cs", "2b", "1/3", "2/3", 0], ["Cs", "2b", "1/3", "2/3", 0.3569], ["W", "6c", 0.1459, 0.3387, 0.6635], ["Te", "2a", 0, 0, 0.4269], ["O", "6c", 0.0883, 0.5483, 0.6253], ["O", "6c", 0.1226, 0.2493, 0.1731], ["O", "6c", 0.1284, 0.8664, 0.4988], ["O", "6c", 0.1942, 0.39, 0.8012]]}}, "measured": ["Measured at an unlisted temperature: a = 7.328 Å and c = 12.408 Å (Zhao et al., Crystal Growth & Design, 2015; COD 4513481). The relaxed volume is 14.5% larger. In the measured cell, the relaxed fractional coordinates put every atom within 0.22 Å of its measured place."], "notes_on_the_results": {"notes": ["Relaxed Cs₂W₃O₉(TeO₃): space group P6_3, 36 atoms in the primitive cell, 18.35 Å³ per atom, 5.72 g/cm³", "Neighbours: Cs1 has 15 O at 3.28 to 3.79 Å. Cs2 has 12 O (3 at 3.28 and 9 at 3.78 to 3.88 Å) [6 more O at 4.04 to 4.15 Å]. W has 6 O at 1.75 to 2.21 Å [WO₆ octahedron, uneven bonds, angles 80 to 100°]. Te has 3 O at 1.91 Å [TeO₃ trigonal pyramid]. O1 has 2 W at 1.86 and 2.07 Å (140° apart) and 1 Cs at 3.37 Å. O2 has 2 W at 1.85 and 2.07 Å (151° apart) and 2 Cs at 3.67 and 3.78 Å. O3 has 1 Te at 1.91 Å, 1 W at 2.21 Å (Te–O–W 128°) and 3 Cs (1 at 3.28, 1 at 3.75 and 1 at 3.79 Å). O4 has 1 W at 1.75 Å and 3 Cs (1 at 3.28, 1 at 3.85 and 1 at 3.88 Å). The shortest W–W distance is 3.70 Å.", "Formation energy: −1.896 eV per atom, from bcc Cs (space group Im-3m), bcc W (space group Im-3m), trigonal Te (space group P3_121) and O₂ molecules.", "Magnetism: no moments survive from a start with parallel spins.", "Band gap (RPBE): 2.97 eV, indirect, from K to Γ. The least direct gap is 2.98 eV, at Γ."]}, "run_times": {"this_calculation": ["The learned potential PET-MAD, first guess at the structure, which DFT may not use (36 atoms): 14 s on 4 vCPUs (Intel Xeon).", "RPBE single point, 2 runs (36 atoms): 52 s (18 k-points, spin-polarised) and 83 s (75 k-points) on 4 vCPUs.", "RPBE relaxation, 2 runs (36 atoms, 18 k-points): 8 s (2 steps) and 16 s (9 steps) on 16 vCPUs (AMD EPYC).", "RPBE single point with band energies, 2 runs (36 atoms, 18 k-points): 14 s (bands at 16 k-points) and 17 s (bands at 31 k-points) on 16 vCPUs (AMD EPYC).", "Together these used 25 vCPU-minutes."]}}